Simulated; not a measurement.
{"formula": "Al2Se5", "space_group": "C2/m", "property": "refractive index and optical absorption", "method": {"name": "r²SCAN+rVV10 by independent particles, moved to HSE06's gap, without excitons, local fields, phonons or spin–orbit coupling", "program": "dft", "known_error": "In our tests on 54 crystals with direct gaps over 1.2 eV, it missed the refractive index measured below the gap by 3% on average, while Abbe numbers were about a quarter too high, and absorption near the edge was often only half the measured."}, "notes": ["Local fields would lower the index and the absorption most for light polarised perpendicular to its layers. In our tests on four layered semiconductors, that index less the one within the layers was 0.2 to 0.6 too high, so a large birefringence may be half the real one, and a small one many times too small or of the wrong sign.", "The onsets share the error of HSE06's gap. In our tests on 150 semiconductors to which it gave 1 to 4 eV, HSE06 missed the measured gap by 0.3 eV on average, and was up to about 1 eV too narrow in ionic ones.", "Coordinates of k are in the reciprocal axes of the conventional cell.", "The remaining notes are on the crystal's structure and ground state.", "The gap in r²SCAN+rVV10 is typically 20 to 30% too narrow, by our tests."], "values": {"refractive_index_at_long_wavelengths": 2.9, "electronic_permittivity": 8.4, "refractive_index_at_589_nm": 3.36, "refractive_index_at_589_nm_by_polarisation": {"at 57° from a": 2.43, "at 20° from c": 3.43, "along b": 4.02}, "birefringence_at_long_wavelengths": 0.974, "birefringence_at_589_nm": 1.591, "abbe_number": null, "onset_of_direct_absorption_at_1_per_μm_eV": 2.57, "onset_above_band_gap_eV": 0.51, "onset_of_direct_absorption_at_10_per_μm_eV": 2.76, "direct_absorption_at_589_nm_per_μm": 0, "efficiency_of_an_ideal_solar_cell_0.5_μm_thick_by_direct_absorption_percent": 10.2}, "structure": {"cell": {"a": 12.763, "b": 3.777, "c": 9.018, "beta": 126.53}, "sites": [["Al", "4i", 0.3734, 0, 0.6049], ["Se", "2a", 0, 0, 0], ["Se", "4i", 0.1794, 0, 0.5996], ["Se", "4i", 0.4168, 0, 0.1169]], "relaxed_in": "r²SCAN+rVV10", "starting_structure": "a calculated one from the Alexandria database"}, "ground_state": {"method": "r²SCAN+rVV10", "program": "dft", "energy_above_hull_meV_per_atom": 36, "magnetic_order": "none"}, "notes_on_the_results": {"notes": ["Every transition is moved up by 0.56 eV, which makes the least direct gap 2.32 eV, as in HSE06. The band gap in HSE06 is 2.06 eV, and without phonons nothing is absorbed between the two.", "The transition across r²SCAN+rVV10's least direct gap, at the zone-boundary point k = (0, 0, 0.5), is forbidden or nearly so: its Kane energy 2|p|²/m is under 0.01 eV. The first transition at that point whose mean Kane energy is 1 eV or more lies 0.75 eV higher.", "Some polarisation reaches 1 per μm at 2.39 eV, and at 2.94 eV all of them do, a spread of 0.54 eV. The first polarisation lies at 21° from c and the last at 55° from a, 88° apart.", "Up to 9 eV, the mean ε₂, smoothed, has peaks of 17 at 3.0 eV, 12 at 3.9 eV and 9.7 at 6.8 eV.", "The mean index rises by 0.6716 from 656 to 486 nm, for an Abbe number of 3.5, which doesn't count, since the crystal absorbs at or near those wavelengths.", "Sunlight (AM1.5G) offers 13.3 mA/cm² above the band gap of 2.06 eV, of which a film 500 nm thick on a mirror, with no reflection at its front, absorbs 6.4 by direct transitions. With only the radiative loss of a perfect absorber with that gap, a film's efficiency would be 10.2%."]}, "run_times": {"this_property": ["HSE06 single point with band energies (7 atoms, 72 k-points, bands at 7 k-points): 22 s on 16 vCPUs (AMD EPYC).", "r²SCAN+rVV10 single point with independent-particle optics, 2 runs (7 atoms, 108 k-points): 17 s (1 k-point for the optics, 13 empty bands) and 3.6 min (33 empty bands) on 4 vCPUs (AMD EPYC).", "Together these used 21 vCPU-minutes."]}}